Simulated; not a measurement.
{"formula": "Er3NiSi3", "space_group": "C2/m", "property": "plasma frequency and Fermi velocity", "method": {"name": "r²SCAN", "program": "Our DFT code and BoltzTraP2 26.3.1", "known_error": "In our tests on 28 metals, its plasma frequencies missed the measured ones by 13% in the median and were mostly too high, most of all in the magnets Fe and FeSn, at 1.7 and 2.6 times the measured."}, "notes": ["BoltzTraP2 interpolated the bands from 1796 irreducible k-points. The sums over the Fermi surface are at 300 K, without spin–orbit coupling. The plasma frequency is Drude's, unscreened. All electrons are taken to have one mean free path λ, which isn't calculated. Correlations that make electrons heavier are left out.", "The remaining notes are on the crystal's structure and ground state.", "Er is calculated as trivalent, with its 4f electrons held in the core, so their moment and levels are left out. Its PAW file is pslibrary's, regenerated with an added f projector that was set by agreement with VASP."], "structure": {"cell": {"a": 10.215, "b": 4.146, "c": 13.404, "beta": 110.67}, "sites": [["Er", "4i", 0.0306, 0, 0.3807], ["Er", "4i", 0.1011, 0, 0.9213], ["Er", "4i", 0.2479, 0, 0.2279], ["Ni", "4i", 0.2521, 0, 0.598], ["Si", "4i", 0.3613, 0, 0.4572], ["Si", "4i", 0.3849, 0, 0.9235], ["Si", "4i", 0.4527, 0, 0.7634]], "relaxed_in": "r²SCAN", "starting_structure": "a calculated one from the Materials Project"}, "values": {"plasma_frequency_eV": 2.4, "rms_fermi_velocity_1e5_m_per_s": 2.83, "resistivity_times_mean_free_path_1e-16_ohm_m2": 25.7, "lowest_plasma_frequency_eV": 2.11, "highest_plasma_frequency_eV": 2.83, "resistivity_times_mean_free_path_along_best_axis_1e-16_ohm_m2": 18.9, "resistivity_times_mean_free_path_along_worst_axis_1e-16_ohm_m2": 32.9}, "ground_state": {"method": "r²SCAN", "program": "our DFT code", "energy_above_hull_meV_per_atom": 7, "magnetic_order_without_4f_moments": "none"}, "notes_on_the_results": {"notes": ["The plasma frequency is 2.83 eV at 7° from a, 2.18 at 7° from the normal to the ab plane and 2.11 along b, with a root mean square of 2.40. On their own k-mesh, these sums have 0.52 states per eV and atom at the Fermi level.", "The resistivity times λ is 18.9 × 10⁻¹⁶ Ω m² at 8° from a, 29.9 at 8° from the normal to the ab plane and 32.9 along b, with a harmonic mean of 25.7."]}, "run_times": {"this_property": ["Our DFT code, r²SCAN single point with band energies, 8 runs (14 atoms, 200 k-points): from 12 s (bands at 82 k-points) to 48 s (bands at 898 k-points) on 16 vCPUs, summing to 3.9 min.", "BoltzTraP2, band interpolation and Boltzmann transport, 4 runs (14 atoms, 8 bands): from 3 s (82 irreducible k-points) to 12 s (1,796 irreducible k-points) on 4 vCPUs (AMD EPYC), summing to 21 s.", "Together these used 63 vCPU-minutes."]}}